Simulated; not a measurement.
{"formula": "K2MnW3O12", "space_group": "R-3m", "property": "magnetic ground state among collinear orders", "method": {"name": "r²SCAN+U (U = 1.7 eV on Mn and 3 eV on W)", "program": "dft", "known_error": "On oxides and halides with a U in our tests, it told rightly whether a magnet has a net moment or is an antiferromagnet in 158 of 184, missed measured ordered moments by 0.3 μB on average, and gave an order to 10 of 11 that really have none. Its competing phases and elements may have used any of our builds. Put on one zero, their energies agreed within 0.13 meV per atom in nine of ten, but about one magnetic run in fifty ended in another state."}, "notes": ["The moments are spins alone, and a site's is that within a sphere whose radius is about 0.4 of its atom's shortest bond.", "The values with spin–orbit coupling rest on a further run, with no atom moved and the spins started along c. All the others leave it out.", "In our tests on oxides, the gap in r²SCAN with a U missed measured ones by 0.5 eV on average, and was about as often too wide as too narrow."], "caution": "Some of these results are doubtful; see the notes after them.", "values": {"magnetic_order": "ferromagnetic", "kind_of_order_is_decided_in_this_method": true, "net_moment_μB_per_formula_unit": 3.0, "magnetisation_T": 0.14, "site_moments_μB": {"Mn": 2.52}, "with_spin_orbit": {"sizes_of_spin_moments_μB": {"Mn": 2.52}, "net_spin_moment_μB_per_formula_unit": 3.0}, "without_it_on_the_same_k_points": {"sizes_of_spin_moments_μB": {"Mn": 2.52}, "net_spin_moment_μB_per_formula_unit": 3.0}, "list_of_orders": [{"order": "parallel spins", "energy_meV_per_magnetic_atom": 0}, {"order": "spins opposed in 1/3 of the Mn–Mn pairs at 7.08 Å and 2/3 at 7.23 Å", "energy_meV_per_magnetic_atom": 1.2}, {"order": "spins opposed in 1/3 of the Mn–Mn pairs at 7.08 Å and 1/3 at 7.23 Å", "energy_meV_per_magnetic_atom": 1.2}, {"order": "spins opposed in 2/3 of the Mn–Mn pairs at 7.08 Å and 2/3 at 7.23 Å", "energy_meV_per_magnetic_atom": 2.4}, {"order": "spins opposed in all of the Mn–Mn pairs at 7.08 Å and none at 7.23 Å", "energy_meV_per_magnetic_atom": 3.7}]}, "structure": {"cell": {"a": 7.234, "c": 17.139}, "sites": [["K", "6c", 0, 0, 0.3573], ["Mn", "3a", 0, 0, 0], ["W", "9d", 0.5, 0, 0.5], ["O", "18h", 0.1222, 0.8778, 0.9371], ["O", "18h", 0.124, 0.876, 0.1917]], "relaxed_in": "r²SCAN+U (U = 1.7 eV on Mn and 3 eV on W)", "starting_structure": "a calculated one from the Alexandria database"}, "ground_state": {"method": "r²SCAN+U", "program": "dft", "energy_above_hull_meV_per_atom": 32}, "notes_on_the_results": {"notes": ["By their coarse meshes of k-points, the list's energies can be several meV off.", "This is the lowest state found from six collinear starts. The list's distances and energies, per Mn, are from rougher runs with fewer k-points, on the structure relaxed from parallel spins. With the full k-points, and relaxed only where that promised a gain, the best other state lies 1.2 meV per Mn higher. The list leaves out the state without moments, which lies at +3268."]}}